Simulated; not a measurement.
{"property": "formation energy and charge levels of a defect in a 2D semiconductor or insulator", "host": "monolayer SnS (puckered)", "formula": "SnS", "defect": "Cd on a site of Sn", "symbol": "Cd_Sn", "series": ["Atoms on a site of Sn, in monolayer SnS, with what is put in changing", "Monolayers with Cd on the site of a cation, with the host changing"], "method": "Plane-wave PAW DFT in our DFT code, on a free-standing monolayer that repeats only in its plane, with no symmetry and no vibrations. r²SCAN+rVV10 made 79 rough relaxations in a cell of 48 sites at one k-point, from different sites, remade bonds, random moves and net spins, and from the lowest neutral shapes among 120 relaxations in a learned potential. The search had no starts from the learned potential PET-MAD. In 3,051 other cases its starts gave a neutral form over 0.1 eV (4% of a typical gap) below the other first starts' in 1.0%, and such a form of another defect in 2.4%. That test covered only neutral states. r²SCAN+rVV10 relaxed the lowest few at each charge in the main cell of 100 sites at Γ, and HSE06, which has no dispersion here, relaxed the lowest few of those, and each charge's shape at the next. r²SCAN+rVV10 also tried HSE06's lowest. rev-vdW-DF2 relaxed only r²SCAN+rVV10's lowest, or failing that HSE06's. Each of these three functionals has its own lattice, which is held. Forces were brought under 0.025 eV/Å. The charges from −2 to +2 were tried. The screened hybrid is a single point on HSE06's structure. It is r²SCAN with a share of exact exchange that follows the sheet's calculated screening, from 10% at short range to 100% at long range. Spin–orbit coupling is only in the values that name it, which are single points with any moment along the normal. Each listed charge's lowest state in the main cell was tested by our DFT code's search for lower electronic states. A charged cell is corrected to a lone defect by our own form of the dielectric-slab correction (after Komsa and others, Phys. Rev. X 4, 031044), with r²SCAN+rVV10's static polarisabilities and the far atoms' potentials.", "lab_check_and_known_error": "This kind missed its lab check for levels, sites and ionisation energies, and passed it for the type of doping. The levels were measured by tunnelling in Mo and W dichalcogenides on substrates, while these sheets are free, and are themselves uncertain by 0.1 to 0.35 eV. With spin–orbit shifts added, HSE06's one-electron levels missed 21 measured depths by 0.30 eV on average (14% of the gap, against a mark of 10%), mostly by being shallower, and ordered 87% of clearly different pairs rightly. Its charge transition levels missed 12 by 0.29 eV (15%), the screened hybrid's by 0.27 (14%), and both ordered only 55% rightly. HSE06 had the measured type of doping in 24 of 26 cases, and the site, shape or spin in 10 of 14, some of them measured on thicker crystals, and two hosts' ionisation energies missed by 3% on average. Before doubtful measurements were set aside those were 25 of 29, 10 of 15 and, for three hosts, 6%. No formation energy was checked against a measurement. In r²SCAN+rVV10, and mostly in Mo and W dichalcogenides, a cell about twice as large moved formation energies and levels by 0.02 eV on average (under 1% of the mean energy or gap), though a shallow carrier's can move by 0.2. In that functional VASP repeated 49 formation energies to 0.02 eV on average (0.7% of their mean size), and 99 levels to under 0.01 eV (0.3% of the gap). In 59 cases from across this kind, a search with three times the starts found an HSE06 state that was over 0.1 eV lower (4% of a typical gap) at 10 of 195 charges, by up to 0.85 eV, though at none in a Mo or W dichalcogenide.", "definitions": "A defect counts as named while its guests stay near their sites and no other atom leaves its own by most of a bond. Other defects of the same atoms, such as swaps, weren't searched in full. Charge transition levels are thermodynamic, between the lowest shapes and spins found at each charge, and include the weakly screened energy of charging a sheet in vacuum. Of the band gaps, only the screened hybrid's and G₀W₀'s have that energy too, so a level just beyond another method's edge (a negative depth) can be inside a free sheet's gap. The screened hybrid's depths can be a few tenths of an eV too large, as its gap is mostly wider than G₀W₀'s and lacks spin–orbit coupling. A substrate or a dielectric would narrow the gap, and make donors and acceptors shallower. A carrier spreads over the cell if its mean weight on the outer half of the atoms is over 60% of that on all. A charge that is only such a carrier isn't counted, and a method that doesn't hold a charge has no value for its levels. A defect that is positive at mid-gap acts as a donor, and one that is negative as an acceptor, while a neutral one may still be a deep trap. There two charges are given where a level lies within 0.1 eV, and a neutral defect's spread carrier counts as given up. The screening length is 2π times the in-plane polarisability. One-electron levels are Kohn–Sham eigenvalues above that method's valence band, aligned by the far atoms with no charge correction. They're among the ten bands on either side of the last filled one, less those that spread over the cell. Without spin or spin–orbit coupling each holds two electrons. HSE06's solid reservoirs have r²SCAN+rVV10's cells, which are scaled to its own minimum unless they hold layers, chains or molecules. In a limit that is rich in one of the host's elements, the monolayer sets the other's, and no further compound is considered. A method in which the monolayer is unstable against its elements has no such limits. Heights count from the bent sheet, and nearest atoms are in Å from the defect's middle, with z along the normal. Moments are Hirshfeld's. A small v is a vacancy.", "notes": ["Cd_Sn(+2) fits the model of its charge poorly, so its correction is less sure.", "Cd_Sn(-2) fits the model of its charge poorly, so its correction is less sure.", "In HSE06 the charge -1 is stable over less than 0.15 eV, which is within the method's error.", "In the screened hybrid the charge -2 is stable over less than 0.15 eV, which is within the method's error."], "host_values": {"lattice_constants_Å": {"HSE06": [3.965, 4.439], "r²SCAN+rVV10": [3.959, 4.353], "rev-vdW-DF2": [4.053, 4.243]}, "bonds_in_HSE06_Å": {"Sn–S": [2.57, 2.66]}, "band_gap_eV": {"HSE06": 2.23, "screened hybrid": 3.08, "r²SCAN+rVV10": 1.87, "rev-vdW-DF2": 1.51, "r²SCAN+rVV10 with spin–orbit coupling": 1.79, "G₀W₀ from r²SCAN, on HSE06's structure": 3.07}, "valence_band_from_the_vacuum_eV": {"HSE06": -5.21, "screened hybrid": -5.67, "r²SCAN+rVV10": -4.95, "rev-vdW-DF2": -4.79, "r²SCAN+rVV10 with spin–orbit coupling": -4.96}, "static_screening_length_in_r²SCAN+rVV10_Å": 79.6, "carriers_trapped_by_the_perfect_sheet": {"about": "In the same cells and methods, the sheet with no defect was searched for a pair of holes or of electrons that traps itself, from joined atoms and broken bonds, and in HSE06 for a single carrier, from a few distortions. A positive depth means that they are lower trapped than in the band, and a negative one that the state is metastable. No barrier to trapping was calculated, and none of this was checked against a measurement.", "states": [{"carriers": "an electron", "structure_in_HSE06": "Of the host's atoms, these have drawn together: S–Sn from 3.37 to 2.67 Å. Of the host's atoms, these have drawn apart: S–Sn from 2.66 to 3.12 Å, S–Sn from 2.66 to 3.15 Å and S–Sn from 2.66 to 3.26 Å. The sheet bends by 0.3 Å across the cell. The largest moment is 0.31 μB, on Sn.", "transition": "(0/-1)", "below_the_conduction_band_eV": {"HSE06": -0.44, "screened hybrid": -0.01}}, {"carriers": "two electrons", "structure_in_HSE06": "Of the host's atoms, these have drawn together: S–Sn from 3.37 to 2.61 Å, S–Sn from 3.37 to 2.69 Å, S–Sn from 3.37 to 2.75 Å and Sn–Sn from 4.16 to 3.01 Å. Of the host's atoms, these have drawn apart: S–Sn from 2.66 to 3.18 Å, S–Sn from 2.66 to 3.24 Å and S–Sn from 2.66 to 3.52 Å. The sheet bends by 0.4 Å across the cell.", "transition": "(0/-2)", "below_the_conduction_band_eV": {"HSE06": -0.16, "screened hybrid": 0.28, "r²SCAN+rVV10": -0.3}}, {"carriers": "a hole", "structure_in_HSE06": "No bond is made or broken. The sheet bends by 0.2 Å across the cell. The largest moment is 0.32 μB, on Sn.", "transition": "(+1/0)", "above_the_valence_band_eV": {"HSE06": -0.15, "screened hybrid": 0.23}}, {"carriers": "two holes", "structure_in_HSE06": "Of the host's atoms, these have drawn together: S–Sn from 3.37 to 2.60 Å (×2). Of the host's atoms, these have drawn apart: S–Sn from 2.66 to 3.47 Å (×2). The sheet bends by 0.5 Å across the cell.", "transition": "(+2/0)", "above_the_valence_band_eV": {"HSE06": -0.08, "screened hybrid": 0.26, "r²SCAN+rVV10": -0.36}}]}, "formation_energy_eV_per_formula_unit": {"HSE06": -0.82, "r²SCAN+rVV10": -0.77, "rev-vdW-DF2": -0.83}}, "formation_energy_when_neutral_eV": {"from hcp Cd and α-Sn": {"HSE06": -0.01, "r²SCAN+rVV10": 0.02, "rev-vdW-DF2": 0.23}, "on the two limits": "They are lower bounds, since a guest's own compounds with the host's elements may form first, which can raise them by several eV.", "Sn-rich, with Cd from hcp Cd": {"HSE06": -0.01, "r²SCAN+rVV10": 0.02, "rev-vdW-DF2": 0.23}, "S-rich, with Cd from hcp Cd": {"HSE06": -0.83, "r²SCAN+rVV10": -0.75, "rev-vdW-DF2": -0.61}}, "charge_with_the_Fermi_level_at_mid_gap": {"HSE06": "0", "screened hybrid": "0", "r²SCAN+rVV10": "0", "rev-vdW-DF2": "0"}, "charges_stable_within_the_gap": {"HSE06": [2, 0, -1], "screened hybrid": [2, 0, -2]}, "charge_transition_levels": [{"transition": "(+2/+1)", "from_the_vacuum_eV": {"HSE06": -4.82, "screened hybrid": -4.92}, "above_the_valence_band_eV": {"HSE06": 0.39, "screened hybrid": 0.75}, "below_the_conduction_band_eV": {"HSE06": 1.84, "screened hybrid": 2.33}, "notes_on_the_results": {"caution": ["In HSE06 the charge +1 is never the lowest (negative U)."]}}, {"transition": "(+1/0)", "from_the_vacuum_eV": {"HSE06": -5.23, "screened hybrid": -5.34}, "above_the_valence_band_eV": {"HSE06": -0.02, "screened hybrid": 0.34}, "below_the_conduction_band_eV": {"HSE06": 2.25, "screened hybrid": 2.75}, "notes_on_the_results": {"caution": ["In HSE06 and the screened hybrid the perfect sheet's own level for trapped holes is deeper than this one or within 0.2 eV of it, so in this step the defect holds them little better, if at all. In HSE06 the charge +1 is never the lowest (negative U)."]}}, {"transition": "(0/-1)", "caution": "Some of these results are doubtful; see the notes after them.", "from_the_vacuum_eV": {"HSE06": -2.98, "screened hybrid": -3.03, "r²SCAN+rVV10": -2.99, "r²SCAN+rVV10 with spin–orbit coupling": -3.01}, "above_the_valence_band_eV": {"HSE06": 2.23, "screened hybrid": 2.64, "r²SCAN+rVV10": 1.97, "r²SCAN+rVV10 with spin–orbit coupling": 1.95}, "below_the_conduction_band_eV": {"HSE06": 0.0, "screened hybrid": 0.44, "r²SCAN+rVV10": -0.1, "r²SCAN+rVV10 with spin–orbit coupling": -0.17}, "notes_on_the_results": {"caution": ["In HSE06 and the screened hybrid the perfect sheet's own level for trapped electrons is deeper than this one or within 0.2 eV of it, so in this step the defect holds them little better, if at all. In the screened hybrid the charge -1 is never the lowest (negative U)."]}}, {"transition": "(-1/-2)", "caution": "Some of these results are doubtful; see the notes after them.", "from_the_vacuum_eV": {"HSE06": -2.96, "screened hybrid": -3.03, "r²SCAN+rVV10": -2.88, "r²SCAN+rVV10 with spin–orbit coupling": -2.91}, "above_the_valence_band_eV": {"HSE06": 2.25, "screened hybrid": 2.64, "r²SCAN+rVV10": 2.07, "r²SCAN+rVV10 with spin–orbit coupling": 2.05}, "below_the_conduction_band_eV": {"HSE06": -0.02, "screened hybrid": 0.44, "r²SCAN+rVV10": -0.2, "r²SCAN+rVV10 with spin–orbit coupling": -0.26}, "notes_on_the_results": {"caution": ["In HSE06 and the screened hybrid the perfect sheet's own level for trapped electrons is deeper than this one or within 0.2 eV of it, so in this step the defect holds them little better, if at all. In the screened hybrid the charge -1 is never the lowest (negative U)."]}}, {"transition": "(+2/0)", "from_the_vacuum_eV": {"HSE06": -5.03, "screened hybrid": -5.13, "r²SCAN+rVV10": -5.1, "rev-vdW-DF2": -5.08, "r²SCAN+rVV10 with spin–orbit coupling": -5.11}, "above_the_valence_band_eV": {"HSE06": 0.19, "screened hybrid": 0.54, "r²SCAN+rVV10": -0.14, "rev-vdW-DF2": -0.28, "r²SCAN+rVV10 with spin–orbit coupling": -0.14}, "below_the_conduction_band_eV": {"HSE06": 2.05, "screened hybrid": 2.54, "r²SCAN+rVV10": 2.01, "rev-vdW-DF2": 1.79, "r²SCAN+rVV10 with spin–orbit coupling": 1.93}}, {"transition": "(0/-2)", "from_the_vacuum_eV": {"HSE06": -2.97, "screened hybrid": -3.03, "r²SCAN+rVV10": -2.93, "rev-vdW-DF2": -2.92, "r²SCAN+rVV10 with spin–orbit coupling": -2.96}, "above_the_valence_band_eV": {"HSE06": 2.24, "screened hybrid": 2.64, "r²SCAN+rVV10": 2.02, "rev-vdW-DF2": 1.87, "r²SCAN+rVV10 with spin–orbit coupling": 2.0}, "below_the_conduction_band_eV": {"HSE06": -0.01, "screened hybrid": 0.44, "r²SCAN+rVV10": -0.15, "rev-vdW-DF2": -0.36, "r²SCAN+rVV10 with spin–orbit coupling": -0.22}, "notes_on_the_results": {"caution": ["In HSE06 and the screened hybrid the perfect sheet's own level for trapped electrons is deeper than this one or within 0.2 eV of it, so in this step the defect holds them little better, if at all."]}}], "agreement_of_the_methods": "HSE06, r²SCAN+rVV10 and rev-vdW-DF2 disagree on the sign of the formation energy from the elements, and span 0.24 eV, or 104% of the largest. HSE06, screened hybrid, r²SCAN+rVV10 and rev-vdW-DF2 agree on its charge at mid-gap. From the vacuum, the 2 functionals' (+2/+1) levels span 0.10 eV, or 4% of HSE06's gap. From the vacuum, the 2 functionals' (+1/0) levels span 0.11 eV, or 5% of HSE06's gap. From the vacuum, the 3 functionals' (0/-1) levels span 0.05 eV, or 2% of HSE06's gap. From the vacuum, the 3 functionals' (-1/-2) levels span 0.15 eV, or 7% of HSE06's gap. From the vacuum, the 4 functionals' (+2/0) levels span 0.10 eV, or 4% of HSE06's gap. From the vacuum, the 4 functionals' (0/-2) levels span 0.11 eV, or 5% of HSE06's gap.", "states": [{"charge": 2, "method": "HSE06", "net_spin_μB": 0, "structure": "One S lies 0.75 Å outwards and 0.99 Å sideways from a site of S, with 2 Sn at 2.41 and 2.74 Å and 1 Cd at 2.71 Å. From it, that site's other neighbours are 1 Sn at 3.94 Å. One Cd lies 0.69 Å inwards and 0.22 Å sideways from a site of Sn, with 4 S at 2.54, 2.59, 2.64 and 2.71 Å and 1 Sn at 3.36 Å. Those two sites are 2.57 Å apart. Of the host's atoms, these have drawn together: S–Sn from 3.37 to 2.68 Å and S–Sn from 3.37 to 2.79 Å. Of the host's atoms, these have drawn apart: S–Sn from 2.66 to 3.24 Å and S–Sn from 2.66 to 3.56 Å. The sheet bends by 0.2 Å across the cell.", "Bader_charges_e": ["S -0.91", "Cd +0.95"], "one_electron_levels_in_the_gap_eV": {"HSE06": ["2.02: empty, 52% on S, 48% on Sn"], "r²SCAN+rVV10 with spin–orbit coupling": ["1.40 (×2): empty"]}, "charge_correction_eV": 1.93, "nearest_atoms": ["S -0.52 -0.35 -1.67", "Cd 0.34 0.01 0.88", "S -1.68 -1.52 1.64", "Sn -1.60 -2.26 -0.66", "S 1.74 2.13 1.05", "S 2.24 -1.73 1.09", "Sn -2.01 1.94 -1.56", "Sn 2.36 2.32 -1.44", "S -1.86 2.43 0.98", "Sn 2.30 -2.26 -1.41", "S -3.94 0.35 -0.93", "S 0.19 -3.92 -0.91", "Sn 4.20 -0.06 1.50"], "next_states_found": [{"higher_by_eV": {"HSE06": 0.04}, "net_spin_μB": 0, "structure": "One Cd lies 0.70 Å inwards and 0.06 Å sideways from a site of Sn, with 4 S at 2.52, 2.61 and 2.67 (×2) Å and 1 Sn at 3.35 Å. Of the host's atoms, these have drawn together: S–Sn from 3.37 to 2.43 Å, S–Sn from 3.37 to 2.62 Å, S–Sn from 3.37 to 2.68 Å and S–Sn from 3.37 to 2.79 Å. Of the host's atoms, these have drawn apart: S–Sn from 2.66 to 3.27 Å, S–Sn from 2.66 to 3.52 Å, S–Sn from 2.66 to 3.68 Å and S–Sn from 2.66 to 3.87 Å. The sheet bends by 0.2 Å across the cell."}]}, {"charge": 1, "method": "HSE06", "net_spin_μB": 1, "structure": "One Cd lies 0.56 Å inwards and 0.12 Å sideways from a site of Sn, with 4 S at 2.54, 2.59, 2.61 and 2.68 Å. Of the host's atoms, these have drawn together: S–Sn from 3.37 to 2.79 Å. Of the host's atoms, these have drawn apart: S–Sn from 2.66 to 3.64 Å.", "largest_moments_μB": ["Sn 0.31", "S 0.14", "S 0.11", "S 0.08", "S 0.06", "S 0.05"], "Bader_charges_e": ["Cd +0.95"], "one_electron_levels_in_the_gap_eV": {"HSE06": ["0.77: down, empty, 55% on S, 45% on Sn"]}, "charge_correction_eV": 0.47, "nearest_atoms": ["Cd 0.00 0.00 0.82", "S 2.00 -1.55 1.08", "S -1.94 -1.71 1.04", "S 0.06 0.70 -1.69", "S -1.43 2.20 1.38", "S 2.17 2.62 0.95", "Sn -1.82 2.30 -1.08", "Sn 2.06 -2.18 -1.42", "Sn -1.94 -2.28 -1.47", "Sn -3.86 0.00 1.45", "Sn 4.05 0.07 1.38"]}, {"charge": 0, "method": "HSE06", "net_spin_μB": 0, "structure": "One Cd lies 0.65 Å inwards from a site of Sn, with 3 S at 2.50 and 2.55 (×2) Å. The sheet bends by 0.3 Å across the cell.", "Bader_charges_e": ["Cd +0.95"], "one_electron_levels_in_the_gap_eV": {"HSE06": [], "r²SCAN+rVV10 with spin–orbit coupling": []}, "nearest_atoms": ["Cd 0.00 0.00 0.58", "S 0.00 0.66 -1.83", "S -1.97 -1.57 0.97", "S 1.97 -1.57 0.97", "S -1.88 2.57 0.79", "S 1.88 2.57 0.79", "Sn -2.02 -2.20 -1.54", "Sn 2.02 -2.20 -1.54", "Sn -2.04 2.31 -1.79", "Sn 2.04 2.31 -1.79", "Sn 3.95 0.12 1.28", "Sn -3.95 0.12 1.28"]}, {"charge": -1, "method": "HSE06", "net_spin_μB": 1, "structure": "One Cd lies 0.58 Å inwards and 0.18 Å sideways from a site of Sn, with 4 S at 2.52, 2.54, 2.61 and 2.64 Å. Of the host's atoms, these have drawn apart: S–Sn from 2.66 to 3.56 Å. The sheet bends by 0.2 Å across the cell.", "largest_moments_μB": ["Sn 0.44", "Sn 0.13"], "Bader_charges_e": ["Cd +0.92"], "one_electron_levels_in_the_gap_eV": {"HSE06": ["1.37: up, filled, 67% on Sn, 30% on S"], "r²SCAN+rVV10 with spin–orbit coupling": ["1.15: filled"]}, "charge_correction_eV": 0.52, "nearest_atoms": ["Cd 0.00 0.00 0.74", "S -1.48 2.02 1.18", "S 2.02 -1.49 1.02", "S 0.12 0.62 -1.79", "S -1.98 -1.73 0.97", "S 2.02 2.72 0.92", "Sn -1.88 2.26 -1.37", "Sn 2.06 -2.04 -1.51", "Sn -2.00 -2.14 -1.54", "Sn -3.88 0.06 1.40", "Sn 3.97 0.25 1.35", "Sn 2.07 2.38 -1.65"], "next_states_found": [{"higher_by_eV": {"HSE06": 0.03}, "net_spin_μB": 1, "structure": "One S lies 0.50 Å outwards and 1.08 Å sideways from a site of S, with 1 Cd at 2.52 Å and 2 Sn at 2.61 and 2.63 Å. From it, that site's other neighbours are 1 Sn at 3.53 Å. One Cd lies 0.48 Å inwards and 0.21 Å sideways from a site of Sn, with 4 S at 2.52 (×2), 2.59 and 2.64 Å. Around a taken site of S, Sn–Sn has closed from 4.16 to 3.37 Å. Those two sites are 3.37 Å apart. The sheet bends by 0.1 Å across the cell."}, {"higher_by_eV": {"HSE06": 0.07}, "net_spin_μB": 1, "structure": "One Cd lies 0.12 Å sideways from a site of Sn, with 3 S at 2.69 and 2.75 (×2) Å."}]}, {"charge": -2, "method": "HSE06", "net_spin_μB": 0, "structure": "One S lies 0.53 Å outwards and 1.20 Å sideways from a site of S, with 1 Cd at 2.48 Å and 2 Sn at 2.61 and 2.64 Å. From it, that site's other neighbours are 1 Sn at 3.57 Å. One Cd lies 0.51 Å inwards and 0.25 Å sideways from a site of Sn, with 4 S at 2.48, 2.56, 2.59 and 2.65 Å. Those two sites are 3.37 Å apart. Of the host's atoms, these have drawn together: S–Sn from 3.37 to 2.64 Å and Sn–Sn from 4.16 to 3.02 Å. Of the host's atoms, these have drawn apart: S–Sn from 2.66 to 3.14 Å and S–Sn from 2.66 to 3.57 Å. The sheet bends by 0.2 Å across the cell.", "Bader_charges_e": ["S -1.01", "Cd +0.91"], "one_electron_levels_in_the_gap_eV": {"HSE06": ["1.25: filled, 74% on Sn, 25% on S"], "r²SCAN+rVV10 with spin–orbit coupling": ["1.14 (×2): filled"]}, "charge_correction_eV": 2.11, "nearest_atoms": ["S -0.20 0.34 1.55", "Cd 1.11 -1.65 0.83", "Sn -1.12 0.97 -0.85", "Sn -2.73 2.79 0.94", "Sn 1.18 2.56 1.55", "S 3.16 -3.17 0.99", "S 1.40 -1.40 -1.73", "S -0.98 -3.27 1.05", "Sn -2.89 -1.51 1.51", "S 3.20 1.09 0.86", "S 0.97 3.35 -0.94", "Sn 3.02 -3.48 -1.59", "Sn -0.99 -3.63 -1.49", "S -2.94 -1.06 -0.98", "Sn 3.06 0.58 -1.70"], "next_states_found": [{"higher_by_eV": {"HSE06": 0.0}, "net_spin_μB": 0, "structure": "One Sn lies 0.28 Å outwards and 1.01 Å sideways from a site of Sn, with 2 S at 2.62 and 2.65 Å and 1 Sn at 3.05 Å. From it, that site's other neighbours are 1 S at 3.74 Å. One S lies 0.32 Å outwards and 1.13 Å sideways from a site of S, with 1 Cd at 2.51 Å and 3 Sn at 2.58, 2.65 and 2.93 Å. From it, that site's other neighbours are 1 Sn at 3.87 Å. One Cd lies 0.54 Å inwards and 0.21 Å sideways from a site of Sn, with 4 S at 2.50 (×2), 2.61 and 2.68 Å. Of the host's atoms, these have drawn together: S–Sn from 3.37 to 2.79 Å. The sheet bends by 0.3 Å across the cell."}]}], "run_times": ["r²SCAN+rVV10 single point in our DFT code (48 atoms): 20 s on 4 vCPUs (AMD EPYC).", "r²SCAN+rVV10 rough relaxations of the search, up to eight in turn, in our DFT code, 18 runs (48 atoms): 36 to 925 s each on 4 vCPUs (AMD EPYC 9755).", "relaxations with a learned potential, and not DFT (48 atoms): 2 s on one shared H100.", "r²SCAN+rVV10 single point in our DFT code, 6 runs (100 atoms): 27 to 126 s each on 16 vCPUs (AMD EPYC, AMD EPYC 9755, Intel Xeon 6975P-C).", "r²SCAN+rVV10 relaxation in our DFT code, 11 runs (100 atoms): 98 to 505 s each on 16 vCPUs (AMD EPYC 9755).", "HSE06 single point in our DFT code (100 atoms): 14 s on one H100.", "HSE06 relaxation in our DFT code, 18 runs (100 atoms): 13 to 39 s each on one H100.", "HSE06 search for a lower electronic state in our DFT code, 8 runs (100 atoms): 26 to 35 s each on one H100.", "r²SCAN+rVV10 search for a lower electronic state in our DFT code, 6 runs (100 atoms): 177 to 327 s each on 16 vCPUs (AMD EPYC 9755).", "screened hybrid single point in our DFT code (100 atoms): 29 s on one H100.", "screened hybrid single point with a search for a lower electronic state in our DFT code, 5 runs (100 atoms): 36 to 82 s each on one H100.", "rev-vdW-DF2 single point in our DFT code (100 atoms): 29 s on 16 vCPUs (AMD EPYC).", "rev-vdW-DF2 relaxation with a search for a lower electronic state in our DFT code, 5 runs (100 atoms): 94 to 382 s each on 16 vCPUs (AMD EPYC 9755, Intel Xeon 6975P-C).", "r²SCAN+rVV10 spin–orbit single point in our DFT code (100 atoms): 15 s on one H200.", "r²SCAN+rVV10 spin–orbit single point with a search for a lower electronic state in our DFT code, 4 runs (100 atoms): 12 to 27 s each on one H100."]}